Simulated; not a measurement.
{"formula": "Rb8Br4Cl3", "space_group": "C2/m", "property": "refractive index and optical absorption", "method": {"name": "r²SCAN+rVV10 by independent particles, moved to HSE06's gap, without excitons, local fields, phonons or spin–orbit coupling", "program": "dft", "known_error": "We have no test on magnets, and in our tests on 54 other crystals with direct gaps over 1.2 eV, it missed the refractive index measured below the gap by 3% on average."}, "notes": ["In a magnet one shift for all transitions is crude, and those within an ion's own shell, which colour many such crystals, are missing.", "The onsets share the error of HSE06's gap. We have no test on such magnets, and in our tests on 44 magnetic insulators of 3d metals HSE06 missed the measured gap by 0.7 eV on average.", "The remaining notes are on the crystal's structure and ground state.", "r²SCAN+rVV10 can choose the wrong magnetic order, or give one to a crystal that really has none."], "structure": {"cell": {"a": 13.466, "b": 13.468, "c": 9.526, "beta": 135}, "sites": [["Rb", "4g", 0, 0.2541, 0], ["Rb", "4h", 0, 0.2478, 0.5], ["Rb", "4i", 0.2518, 0, 0.508], ["Rb", "4i", 0.2522, 0, 0.9958], ["Br", "2a", 0, 0, 0], ["Br", "2d", 0, 0.5, 0.5], ["Br", "4e", 0.25, 0.25, 0], ["Cl", "2b", 0, 0.5, 0], ["Cl", "4f", 0.25, 0.25, 0.5]], "relaxed_in": "r²SCAN+rVV10", "starting_structure": "a calculated one from the Alexandria database"}, "values": {"refractive_index_at_long_wavelengths": 1.81, "electronic_permittivity": 3.26, "refractive_index_at_589_nm": 1.39, "refractive_index_at_589_nm_by_polarisation": {"at 19° from a": 1.3, "along b": 1.34, "at 26° from c": 1.54}, "birefringence_at_long_wavelengths": 0.052, "birefringence_at_589_nm": 0.249, "abbe_number": null, "onset_of_direct_absorption_at_1_per_μm_eV": 0.89, "onset_above_band_gap_eV": 0.22, "onset_of_direct_absorption_at_10_per_μm_eV": 1.01, "direct_absorption_at_589_nm_per_μm": 9.8, "efficiency_of_an_ideal_solar_cell_0.5_μm_thick_by_direct_absorption_percent": 11.4}, "ground_state": {"method": "r²SCAN+rVV10", "program": "dft", "energy_above_hull_meV_per_atom": 31, "magnetic_order": "antiferromagnetic"}, "notes_on_the_results": {"notes": ["Every transition is moved up by 0.06 eV, which makes the least direct gap 0.88 eV, as in HSE06. The band gap in HSE06 is 0.67 eV, and without phonons nothing is absorbed between the two.", "The transition across r²SCAN+rVV10's least direct gap is weak: its Kane energy 2|p|²/m is 0.38 eV, as a mean over polarisations. No transition at that point up to 3.0 eV higher has a mean Kane energy of 1 eV.", "Some polarisation reaches 1 per μm at 0.88 eV, and at 0.97 eV all of them do, a spread of 0.09 eV. The first polarisation lies perpendicular to the ab plane and the last at 3° from a, 88° apart.", "Light of 589 nm lies above the direct gap, so the index there is the real part of a complex one, which we haven't tested and which can change fast with the wavelength. The mean index doesn't rise from 656 nm to 486, where it is 1.94 and 1.23, so it has no Abbe number.", "The mean indices, the absorption, its onsets and the efficiency are from n and k averaged over the three principal polarisations, whose permittivities are the eigenvalues of the complex tensor. The electronic permittivity is the mean of those eigenvalues in the static limit, and so needn't be the mean index squared. At 589 nm the three polarisations have indices of 1.30, 1.34 and 1.54, and coefficients 4πk/λ of 7.7, 7.7 and 14 per μm. The onsets that are given for single polarisations are for linear ones, which needn't be these. Where the polarisations differ much, a real film or powder can be far from their mean, depending on its grains' size and orientation.", "Sunlight (AM1.5G) offers 61.1 mA/cm² above the band gap of 0.67 eV, of which a film 500 nm thick on a mirror, with no reflection at its front, absorbs 32.4 by direct transitions. With only the radiative loss of a perfect absorber with that gap, a film's efficiency would be 11.4%.", "The remaining notes are on the crystal's structure and ground state.", "Each spin is spread over several atoms or lies between them. The spin density's absolute value adds up to 0.95 μB per formula unit, and the moments within atomic spheres, without their signs, to 0.11. The state that counts as parallel spins has a net moment of 1.00 μB per formula unit."]}, "run_times": {"this_property": ["HSE06 single point with band energies (30 atoms, 4 k-points, bands at 3 k-points, spin-polarised): 94 s on 32 vCPUs (Intel Xeon).", "r²SCAN+rVV10 single point with independent-particle optics, 2 runs (30 atoms, 32 k-points, spin-polarised): 77 s (1 k-point for the optics, 53 empty bands) and 79 min (202 empty bands, k·p interpolation between the k-points) on 16 vCPUs (Intel Xeon).", "Together these used 22 vCPU-hours."]}}